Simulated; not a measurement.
{"formula": "LiNi2TeO6", "space_group": "R3", "property": "band gap", "method": {"name": "HSE06, without phonons or spin–orbit coupling, but for the values that name the coupling", "program": "dft", "known_error": "In our tests on 44 magnetic insulators of 3d metals, HSE06 missed the measured gap, mostly an edge of absorption, by 0.7 eV on average, and was usually too wide."}, "notes": ["Those differ slightly, which adds to the error of any difference between the runs, and can by itself fail a check.", "Whether the gap is direct is judged in the zone of the magnetic cell, which is twice as large as the crystal's primitive cell and folds its bands.", "That is with the moments along c, and is only an estimate, since a magnet's band edges may be other states in the two methods.", "The remaining notes are on the crystal's structure and ground state.", "r²SCAN+U can choose the wrong magnetic order, or give one to a crystal that really has none."], "structure": {"cell": {"a": 5.03, "c": 14.016}, "sites": [["Li", "3a", 0, 0, 0], ["Ni", "3a", 0, 0, 0.2078], ["Ni", "3a", 0, 0, 0.7207], ["Te", "3a", 0, 0, 0.5234], ["O", "9b", 0.0108, 0.3606, 0.7885], ["O", "9b", 0.0453, 0.6888, 0.278]], "relaxed_in": "r²SCAN+U (U = 2.4 eV on Ni)", "starting_structure": "a calculated one from the Alexandria database"}, "values": {"band_gap_eV": 2.15, "gap_type": "indirect", "least_direct_gap_eV": 2.18, "band_gap_with_spin_orbit_eV": 2.15, "sizes_of_the_largest_moments_within_atomic_spheres_μB": {"Ni": 1.69}}, "ground_state": {"method": "r²SCAN+U", "program": "dft", "energy_above_hull_meV_per_atom": 29, "band_gap_eV": 0.79, "band_gap_with_spin_orbit_eV": 0.79, "magnetic_order": "antiferromagnetic"}, "notes_on_the_results": {"notes": ["Spin–orbit coupling doesn't change the gap in r²SCAN+U on this structure, and so is taken not to change HSE06's.", "The remaining notes are on the crystal's structure and ground state.", "In its magnetic order, a distortion strains the crystal by up to 2.8% and shifts atoms by up to 0.07 Å, which is averaged out in the structure that is given. Before that averaging, Ni1 has 6 O at 1.89 to 2.11 Å; Ni2 has 6 O at 2.01 to 2.18 Å."]}, "run_times": {"this_property": ["HSE06 single point with band energies (20 atoms, 40 k-points, bands at 5 k-points, spin-polarised): 95 s on 16 vCPUs (Intel Xeon).", "PBEsol+U single point (20 atoms, 18 k-points, spin-polarised): 13 s on 4 vCPUs (Intel Xeon).", "PBEsol+U single point (20 atoms, 18 k-points, spin-polarised): 23 s on 16 vCPUs (Intel Xeon).", "PBEsol+U search for the lowest filling of the orbitals (20 atoms, 18 k-points, spin-polarised, light settings): 70 s on 4 vCPUs (Intel Xeon).", "HSE06 single point with band energies (20 atoms, 40 k-points, bands at 5 k-points, spin-polarised): 20 min on 16 vCPUs (Intel Xeon).", "Together these used 6.0 vCPU-hours."]}}